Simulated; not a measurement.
{"formula": "SrAc2S4", "space_group": "I-42d", "property": "electric field gradients and quadrupole couplings", "method": {"name": "r²SCAN+rVV10", "program": "dft", "known_error": "In our tests on 74 crystals, 83 quadrupole couplings of various elements lay typically 10% from the measured ones, and within 25% four times in five, though small ones can be far off."}, "notes": ["The gradients are for atoms at rest. Vzz is the tensor's principal value of largest size. A coupling is the size of eQVzz/h, for the isotope's tabulated quadrupole moment Q (Stone, IAEA, INDC(NDS)-0833, 2021).", "We haven't compared a gradient at Ac with measurement, so the known error doesn't cover it.", "The values leave out spin–orbit coupling.", "The remaining notes are on the crystal's structure and ground state.", "The gap in r²SCAN+rVV10 is typically 20 to 30% too narrow, by our tests."], "values": {"sites": {"Sr": {"Vzz_1e21_V_per_m2": 2.64, "asymmetry": 0.0, "isotope": "87Sr", "quadrupole_coupling_size_MHz": 19.5, "highest_NQR_line_MHz": 3.25}, "Ac": {"Vzz_1e21_V_per_m2": 12.3, "asymmetry": 0.34}, "S": {"Vzz_1e21_V_per_m2": -1.62, "asymmetry": 0.74, "Vzz_axis": "at 45° to its shortest bond (to Ac)", "isotope": "33S", "quadrupole_coupling_size_MHz": 2.71, "highest_NQR_line_MHz": 1.48}}}, "structure": {"cell": {"a": 8.993, "c": 8.989}, "sites": [["Sr", "4a", 0, 0, 0], ["Ac", "8d", 0.3693, 0.25, 0.125], ["S", "16e", 0.0747, 0.176, 0.3027]], "relaxed_in": "r²SCAN+rVV10", "starting_structure": "a guess, made by putting other elements into another crystal's structure, and relaxing or resizing it with learned potentials"}, "ground_state": {"method": "r²SCAN+rVV10", "program": "dft", "energy_above_hull_meV_per_atom": 0, "magnetic_order": "none"}, "notes_on_the_results": {"notes": ["By Löwdin's projections, S's p orbital along the axis of Vzz holds 1.57 electrons, and the two across it 1.55 each on average. These counts move charge from anions to cations, so they compare only between sites with like neighbours, and to about 0.03 electron. In our tests an imbalance of under 0.2 electron followed the gradient poorly."]}, "run_times": {"this_property": ["r²SCAN+rVV10 single point with electric field gradients (14 atoms, 5×5×5 k-mesh): 20 s on 4 vCPUs (AMD EPYC).", "r²SCAN+rVV10 single point (14 atoms, 5×5×5 k-mesh): 27 s on 4 vCPUs (AMD EPYC).", "Together these used 3.1 vCPU-minutes."]}}